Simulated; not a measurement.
{"formula": "VCo2Ni8", "space_group": "C2/m", "property": "Bader charges", "method": {"name": "r²SCAN, with Bader's analysis of the density", "program": "our DFT code", "known_error": "In our tests on over 100 crystals, our DFT code's and VASP's mean charges of an element differed by 0.01 e in the median, and by about 0.3 e at most, in perchlorates, where our DFT code's match a calculation with all the electrons."}, "notes": ["Sites are numbered by element in the order of the structure's list, and are given only where an element's atoms differ by 0.05 e or more.", "A Bader charge is not an oxidation state: in a salt it's usually smaller, and in an alloy it also counts how the atoms share the space.", "Our own script averages the atoms' charges, and gives any maximum of the density on a bond between two like atoms of a non-metal or metalloid to those atoms.", "Electrons between the atoms, as in an electride, count as an atom's unless the density has a maximum there.", "The remaining notes are on the crystal's structure and ground state.", "r²SCAN puts the magnetic metals Cr, Fe and Co too low in energy beside many of their compounds, so one that has been made can seem unstable, most of all where that element is among its competing phases.", "r²SCAN can give a metal moments that are too large, or that the real one lacks, and can choose the wrong order."], "values": {"mean_charges_e": {"V": 1.16, "Co": 0.18, "Ni": -0.19}, "charges_of_unlike_sites_e": {"Ni1": -0.14, "Ni2": -0.15, "Ni3": -0.23, "Ni4": -0.24}, "mean_basin_volumes_Å3": {"V": 9.0, "Co": 10.4, "Ni": 11.0}}, "structure": {"cell": {"a": 12.743, "b": 3.455, "c": 5.522, "beta": 104.47}, "sites": [["V", "2a", 0, 0, 0], ["Co", "4i", 0.2744, 0, 0.371], ["Ni", "4i", 0.0914, 0, 0.4502], ["Ni", "4i", 0.1836, 0, 0.9131], ["Ni", "4i", 0.3645, 0, 0.8191], ["Ni", "4i", 0.4532, 0, 0.2729]], "relaxed_in": "r²SCAN", "starting_structure": "a calculated one from the Alexandria database"}, "ground_state": {"method": "r²SCAN", "program": "our DFT code", "energy_above_hull_meV_per_atom": 38, "magnetic_order": "ferrimagnetic"}, "run_times": {"this_property": ["Our DFT code, r²SCAN single point with Bader charges (11 atoms, 800 k-points, spin-polarised): 3.9 min on 16 vCPUs (Intel Xeon)."]}}